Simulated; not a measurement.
{"formula": "KPbPO4", "space_group": "Pnma", "property": "electric field gradients and quadrupole couplings", "method": {"name": "r²SCAN", "program": "dft", "known_error": "In our tests on 74 crystals, 83 quadrupole couplings of various elements lay typically 10% from the measured ones, and within 25% four times in five, though small ones can be far off."}, "notes": ["The gradients are for atoms at rest. Vzz is the tensor's principal value of largest size. A coupling is the size of eQVzz/h, for the isotope's tabulated quadrupole moment Q (Stone, IAEA, INDC(NDS)-0833, 2021). A site's number counts its element's sites in the structure's order.", "Spin–orbit coupling is left out, which can move the gradients at and beside Pb. In our tests it moved some heavy elements' by next to nothing, and Bi's in Bi₂Se₃ by over half.", "We haven't compared a gradient at Pb with measurement, so the known error doesn't cover it.", "The remaining notes are on the crystal's structure and ground state.", "The gap in r²SCAN is typically 20 to 30% too narrow, by our tests.", "With spin–orbit coupling a gap in r²SCAN is usually too narrow, so it needn't be nearer the real one than the gap without."], "caution": "Some of these results are doubtful; see the notes after them.", "structure": {"cell": {"a": 7.453, "b": 5.674, "c": 9.983}, "sites": [["K", "4c", 0.1496, 0.25, 0.0811], ["Pb", "4c", 0.492, 0.25, 0.8131], ["P", "4c", 0.2094, 0.25, 0.4178], ["O", "4c", 0.0036, 0.25, 0.4417], ["O", "4c", 0.3073, 0.25, 0.5538], ["O", "8d", 0.2392, 0.527, 0.8368]], "relaxed_in": "r²SCAN", "starting_structure": "a guess, made by putting other elements into another crystal's structure, and relaxing or resizing it with learned potentials"}, "values": {"sites": {"K": {"Vzz_1e21_V_per_m2": 1.38, "asymmetry": 0.54, "Vzz_axis": "at 54° to its shortest bond (to O)", "isotope": "39K", "quadrupole_coupling_size_MHz": 2.01, "highest_NQR_line_MHz": 1.05}, "Pb": {"Vzz_1e21_V_per_m2": -13.1, "asymmetry": 0.88}, "P": {"Vzz_1e21_V_per_m2": -0.5, "asymmetry": 0.71}, "O1": {"Vzz_1e21_V_per_m2": 7.38, "asymmetry": 0.45, "isotope": "17O", "quadrupole_coupling_size_MHz": 4.57, "highest_NQR_line_MHz": 1.32}, "O2": {"Vzz_1e21_V_per_m2": 7.98, "asymmetry": 0.23, "isotope": "17O", "quadrupole_coupling_size_MHz": 4.94, "highest_NQR_line_MHz": 1.47}, "O3": {"Vzz_1e21_V_per_m2": 7.71, "asymmetry": 0.42, "isotope": "17O", "quadrupole_coupling_size_MHz": 4.77, "highest_NQR_line_MHz": 1.39}}}, "ground_state": {"method": "r²SCAN", "program": "dft", "energy_above_hull_meV_per_atom": 0, "magnetic_order": "none"}, "notes_on_the_results": {"notes": ["Where the asymmetry is near 1, Vzz's sign and axis say little."]}, "run_times": {"this_property": ["r²SCAN single point with electric field gradients (28 atoms, 90 k-points): 13 s on 16 vCPUs (Intel Xeon)."]}}